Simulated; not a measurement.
{"step": "SiH(CH3)3* → Si(CH3)3* + H*", "covered_by": "Cl*, 8 in the cell, or 7.8 a nm²", "face": "Ir(111)", "about": "Part of a network of reactions for the thermal atomic layer deposition of Ir on itself. The slab was cut from the crystal at rev-vdW-DF2's lattice (a = 3.859 Å), and is 11.1 Å thick, with its lowest 67% of atoms held. In rev-vdW-DF2's tests of this slab with Cl, CO and an adatom, a finer k-mesh than the energies' moved an energy of adsorption by up to 0.02 eV (1.0%), a wider cell (where the site was the same) by 0.05 eV (2.3%), and more held layers by 0.06 eV (2.9%), where the percentages are of those energies' mean size.", "method": "Plane-wave PAW DFT in our DFT code. rev-vdW-DF2 made the structures and vibrations, from starts that learned potentials proposed, and r²SCAN+rVV10, optB88-vdW and RPBE are single points on those structures. optB88-vdW is close kin to rev-vdW-DF2, so their agreement shows little. RPBE has no dispersion, so it binds large fragments too weakly, to the slab and to each other. A star marks what is adsorbed. Energies are electronic, with no zero-point energy unless they say so. PET-MAD ran with D3 dispersion. The slab is Ir96, with its lowest 64 atoms held, in a cell of 1.03 nm² by 30 Å, with a dipole correction. Its k-mesh is 2×2 shifted for structures and 3×3 shifted for energies, which are extrapolated from a Gaussian smearing of 0.2 eV. Each energy had a search for lower electronic states. rev-vdW-DF2's also tested for a magnet, and the other methods have spin only where it found one. In a bond or a structure the slab's atoms are marked (s) and the layer's (l), and z is from the slab's highest atom under the layer alone. Atoms count as bonded within 1.22 times the sum of their covalent radii plus 0.1 Å, and hollows of different stacking aren't told apart. Wavenumbers are with the slab held still, so by the reduced mass the stretch of a bond to one of its atoms is too low, by up to about half where that atom is much the lighter. The layer is held still too, so the stretch of a heavy atom's bond to one of its light atoms can be several times too low. The layer's copies are spectators, and whatever the equation names is added to them. Every structure has that same count, which stay whole on the slab but are arranged anew, and its energy is taken against the layer alone, as its own search arranged it, which needn't be the lowest way. What is added can squeeze the spectators into the rest of a small cell, which can cost more than on a wide face at this coverage. Only a metal atom that is added, bare or in a complex, may bond to spectators, and not if one of its ligands is their like. Any other bond to one counts as another species, and so as another step. Whether such a layer would form, or last at a process's temperature, isn't tested here. Each reactant and product is at its lowest found, in a cell of its own with the whole layer. But SiH(CH3)3* was sought by landing the free molecule, so a lower form may lie behind a barrier. A path may pass through such a form, and the values still count from the given one.", "the_layer_alone_in_rev-vdW-DF2": {"copies_by_their_bonds": {"Cl to 1 Ir": 4, "Cl to 3 Ir": 4}}, "search": "The learned potential PET-MAD began 18 scans and 40 guesses with the bonds half made, tried tops in 96 further arrangements of the spectators, and refined the lowest. DFT tried 2 of its lowest paths, and a lower one may exist. Moves between sites, of the spectators too, are taken to be faster than the step.", "known_errors": ["Against 15 barriers of small molecules on Ru, Rh, Ir and NiAl, derived from measurements (three are those of functionals that match molecular beams, one of them RPBE), the mean absolute error was 0.41 eV (46% of the mean size) in rev-vdW-DF2, 0.50 (55%) in r²SCAN+rVV10, 0.35 (39%) in optB88-vdW and 0.16 (18%) in RPBE. On average rev-vdW-DF2 put the 7 from the gas 0.56 eV (77%) too low, the 5 splittings on the surface 0.29 eV (31%) too low and the 3 recombinations 0.28 eV (22%) too high. In rev-vdW-DF2, 29 differences between them of over 0.2 eV (0.87 on average) were 58% off, and 86% had the right sign. So rev-vdW-DF2 missed our pass mark (0.2 eV and 25%, with differences under 50% off and 85% right in sign). RPBE met it. Trends between faces are barely tested. No measured case had a halogen, a precursor or a large ligand, or was on Mo or a silicide.", "That check is of clean faces. Among spectators only two values were checked, water's binding among O on Ru and CO's barrier to burning among O on Rh (with 0.44 of a layer, against the measured 0.5), and the mean absolute error was 0.18 eV (20% of the mean size) in rev-vdW-DF2, 0.33 (37%) in r²SCAN+rVV10, 0.18 (21%) in optB88-vdW and 0.27 (30%) in RPBE. These are too few for a pass.", "A lower arrangement may exist. A fragment that is no step's reactant has seldom had such a start.", "Of 161 random states and tops on covered faces, a search twice as long from another seed found one lower by over 0.1 eV for 29 (18%), by 1.12 eV at most, and only a higher one for 25. It found one for 1 of the 2 that had none.", "In 14 random cases with no spin in the narrower cells, VASP's r²SCAN+rVV10 gave the saddles' heights over their two ends within 0.008 eV of this program's on average (1.0% of their mean size), and 0.04 eV at worst."], "outcome": "The top is a saddle that was converged on DFT's forces, with a negative curvature along its mode. DFT relaxations from its two sides gave the structures before and after it. Those could stop at 0.05 eV/Å, so either may be a shelf and no true minimum.", "top_above_the_reactants_eV": {"covered": {"rev-vdW-DF2": 0.36, "r²SCAN+rVV10": 0.26, "optB88-vdW": 0.4, "RPBE": 1.6, "range": "1.34 eV, 205% of their mean size (0.14 eV without RPBE)"}}, "top_above_the_free_molecule_eV": {"covered": {"rev-vdW-DF2": 0.05, "r²SCAN+rVV10": -0.11, "optB88-vdW": -0.03, "RPBE": 1.78, "range": "1.89 eV, 384% of their mean size (0.16 eV without RPBE)", "signs": "differ"}}, "rates": {"about": "By transition-state theory, at kT/h over the highest in free energy of the top and the two sides, with no tunnelling, diffusion or count of equivalent paths. Where two fragments meet, a constant is per site, and is to be multiplied by both coverages. The adsorbate's atoms vibrate harmonically on a rigid slab, with imaginary modes and those under 50 cm⁻¹ raised to that, which understates the entropy of what is loosely bound. They leave out the layer's own vibrations and the entropy of its arrangements. The products apart have no energy here, so no rise to them is counted.", "°C": [200, 300, 400], "forward": {"rev-vdW-DF2_zero_point_change_to_the_top_eV": 0.01, "rev-vdW-DF2_prefactor_over_the_top_at_300_°C_per_s": "2.0e+10", "log10_rate_constant_per_s": {"rev-vdW-DF2": [6.4, 7.1, 7.5], "r²SCAN+rVV10": [7.5, 8.0, 8.3], "optB88-vdW": [6.0, 6.7, 7.2], "RPBE": [-6.8, -3.8, -1.7], "range": [14.3, 11.8, 10.0], "range_without_RPBE": [1.5, 1.3, 1.1]}}, "from_the_gas": {"about": "Of an ideal gas that is trapped at every collision, and then either leaves or takes this step, on 15 sites a nm². It assumes a free way to where the path begins, which may be a ready hole in the layer, so the real chance may be orders of magnitude lower.", "collisions_per_site_and_s_at_10_Pa": [9400.0, 8500.0, 7900.0], "log10_chance_per_collision_if_the_way_in_is_free": {"rev-vdW-DF2": [-6.3, -6.0, -5.8], "r²SCAN+rVV10": [-4.6, -4.7, -4.6], "optB88-vdW": [-5.5, -5.4, -5.2], "RPBE": [-24.7, -21.3, -18.8], "range": [20.1, 16.6, 14.2], "range_without_RPBE": [1.7, 1.3, 1.2]}}}, "in_rev-vdW-DF2": {"apart": {"SiH(CH3)3*": "it lies clear of the slab", "H*": "H to 1 Ir"}, "along_the_path": {"before": {"eV_against_the_top_on_the_structures_mesh": -0.32, "parting_Si5–H6_Å": 1.68, "bonded": "H to 1 Ir"}, "top": {"eV_against_the_top_on_the_structures_mesh": 0.0, "parting_Si5–H6_Å": 1.85, "bonded": "Si to 1 Ir; H to 1 Ir"}, "after": {"eV_against_the_top_on_the_structures_mesh": -0.04, "parting_Si5–H6_Å": 2.41, "bonded": "Si to 1 Ir; H to 2 Ir"}}, "at_the_top": {"bonds_to_the_slab_Å": {"Si5–Ir(s)": [2.78], "H6–Ir(s)": [1.62]}, "own_bonds_Å": {"C1–Si5": 1.89, "Si5–H6": 1.85, "Si5–C7": 1.87, "Si5–C11": 1.87}, "bader_charge_e": 0.36, "bader_charges_e": {"C1": -0.7, "Si5": 2.5, "C7": -0.72, "C11": -0.73}, "work_function_eV": {"the_layer_alone": 6.01, "with_it": 5.38}, "wavenumbers_cm-1": "43i 102 117 121 149 157 183 202 212 230 286 305 356 580 624 673 695 706 735 754 814 833 839 1225 1231 1245 1384 1389 1394 1399 1409 1420 2010 2925 2930 2950 3006 3018 3020 3065 3066 3079", "to_the_nearest_spectators_Å": ["H8–Cl(l) 2.38", "H14–Cl(l) 2.46", "H4–Cl(l) 2.74"], "structure_Å": "C1 0.00 0.00 3.96; H2 -1.09 0.12 3.96; H3 0.34 -0.15 5.00; H4 0.46 0.93 3.58; Si5 0.63 -1.53 3.04; H6 0.09 -0.50 1.61; C7 2.45 -1.61 3.50; H8 3.16 -1.68 2.67; H9 2.60 -2.50 4.13; H10 2.72 -0.72 4.08; C11 -0.11 -3.08 3.77; H12 -1.21 -3.10 3.83; H13 0.29 -3.10 4.79; H14 0.23 -3.99 3.26; Ir(s) 0.37 -1.38 0.28; Cl(l) 5.48 -1.42 2.26; Cl(l) 0.29 -6.26 2.31; Cl(l) 0.31 3.36 2.33"}}, "notes": ["The clean face's top is no saddle.", "In RPBE the reactant lies above the free molecule at this structure, so barriers and rates from that state mean little there."], "doubts": ["The barrier to getting through the layer from the gas has no estimate here, and may be what limits this step.", "Some of these results are doubtful; see the notes after them."], "notes_on_the_results": {"doubts": ["On PET-MAD 38 of 112 starts of SiH(CH3)3* on the clean face broke up, so it may split as it lands. Its state is only the lowest that stayed whole."]}, "run_times": ["a search for a fragment's layers with the learned potential PET-MAD (112 atoms): 2,053 s on 16 vCPUs (AMD EPYC).", "anneals by molecular dynamics, and relaxations with a learned potential, and not DFT (104 atoms): 101 s on one shared H100.", "relaxations with a learned potential, and not DFT (104 atoms): 1 s on one shared H100.", "rev-vdW-DF2 relaxation of a slab in our DFT code, 5 runs (104 atoms): 65 to 568 s each on 16 vCPUs (AMD EPYC, Intel Xeon).", "rev-vdW-DF2 single point on a slab in our DFT code, with a search for lower electronic states, 4 runs (104 to 118 atoms): 75 to 780 s each on 16 vCPUs (AMD EPYC).", "a search for a fragment's poses with the learned potential PET-MAD (110 atoms): 873 s on 16 vCPUs (AMD EPYC).", "a search for a step's saddles with the learned potential PET-MAD, 2 runs (110 to 118 atoms): 3,172 to 4,601 s each on 16 vCPUs (AMD EPYC).", "a search for a fragment's poses among spectators with the learned potential PET-MAD (118 atoms): 367 s on 16 vCPUs (AMD EPYC).", "rev-vdW-DF2 search for a saddle and its ends in our DFT code, with the learned potential PET-MAD choosing the steps (118 atoms): 1,024 s on 16 vCPUs (Intel Xeon).", "r²SCAN+rVV10 single point on a slab in our DFT code, with a search for lower electronic states, 2 runs (104 to 118 atoms): 340 to 359 s each on 16 vCPUs (AMD EPYC).", "optB88-vdW single point on a slab in our DFT code, with a search for lower electronic states, 2 runs (104 to 118 atoms): 89 to 101 s each on 16 vCPUs (AMD EPYC).", "RPBE single point on a slab in our DFT code, with a search for lower electronic states, 2 runs (104 to 118 atoms): 64 to 140 s each on 16 vCPUs (AMD EPYC, Intel Xeon).", "rev-vdW-DF2 force constants of an adsorbate by finite differences in our DFT code, 3 runs (118 atoms): 641 to 1,970 s each on 16 vCPUs (AMD EPYC, Intel Xeon)."]}